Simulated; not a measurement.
{"formula": "La3LuSe6", "space_group": "Pnnm", "property": "relaxed structure and ground state", "method": {"name": "r²SCAN+rVV10", "program": "dft", "in_general": "The crystal is relaxed with density functional theory in a plane-wave PAW code, using r²SCAN+rVV10, with spin. That is r²SCAN, a meta-GGA functional, with the nonlocal rVV10 term for dispersion forces. DFT starts from a learned potential's guess (PET-MAD or PET-OMat) where that lies near the starting structure, and from the starting structure too where the guess goes far. A few collinear magnetic orders are tried wherever a moment survives, and the relaxation keeps the starting symmetry unless such an order lowers it. All this is at 0 K, for perfectly ordered crystals, without zero-point energy, spin–orbit coupling or a Hubbard U."}, "values": {"volume_Å3_per_atom": 27.01, "density_g_per_cm3": 6.55, "formation_energy_eV_per_atom": -2.31, "cohesive_energy_eV_per_atom": 5.66, "band_gap_eV": 0.68, "least_direct_gap_eV": 0.68, "magnetic_order": "none"}, "structure": {"cell": {"a": 14.684, "b": 17.66, "c": 4.166}, "sites": [["La", "4g", 0.2483, 0.1003, 0], ["La", "4g", 0.3191, 0.8492, 0], ["La", "4g", 0.4512, 0.2817, 0], ["Lu", "2a", 0, 0, 0], ["Lu", "2c", 0, 0.5, 0], ["Se", "4g", 0.1039, 0.2458, 0], ["Se", "4g", 0.1248, 0.89, 0], ["Se", "4g", 0.1865, 0.71, 0], ["Se", "4g", 0.187, 0.4772, 0], ["Se", "4g", 0.4091, 0.5774, 0], ["Se", "4g", 0.4767, 0.1046, 0]], "relaxed_in": "r²SCAN+rVV10", "starting_structure": "a measured one from the Crystallography Open Database", "before_relaxation": {"space_group": "Pnnm", "cell": {"a": 14.62, "b": 17.574, "c": 4.154}, "sites": [["La", "4g", 0.2483, 0.0998, 0], ["La", "4g", 0.3191, 0.8488, 0], ["La", "4g", 0.4509, 0.2814, 0], ["Lu", "2a", 0, 0, 0], ["Lu", "2c", 0, 0.5, 0], ["Se", "4g", 0.105, 0.2457, 0], ["Se", "4g", 0.1255, 0.8902, 0], ["Se", "4g", 0.1866, 0.7102, 0], ["Se", "4g", 0.1875, 0.4764, 0], ["Se", "4g", 0.4091, 0.5785, 0], ["Se", "4g", 0.4767, 0.1051, 0]]}}, "measured": ["Measured at 193 K: a = 14.620 Å, b = 17.574 Å and c = 4.154 Å (Jin et al., Inorganic Chemistry, 2007; COD 4338937). The relaxed volume is 1.2% larger. In the measured cell, the relaxed fractional coordinates put every atom within 0.02 Å of its measured place."], "notes_on_the_results": {"notes": ["Relaxed La₃LuSe₆: space group Pnnm, 40 atoms in the primitive cell, 27.01 Å³ per atom, 6.55 g/cm³", "Neighbours: La1 has 8 Se at 3.00 to 3.36 Å [1 more Se at 4.13 Å]. La2 has 7 Se at 2.94 to 3.14 Å. La3 has 8 Se at 3.04 to 3.23 Å. Lu1 and Lu2 have 6 Se at 2.67 to 2.83 Å [LuSe₆ octahedron, angles 84 to 96°]. Se1 and Se3 have 5 La at 2.99 to 3.33 Å. Se2 has 1 Lu at 2.67 Å and 3 La (1 at 2.94 and 2 at 3.04 Å). Se4 has 1 Lu at 2.78 Å and 4 La (2 at 3.07 and 2 at 3.16 Å). Se5 and Se6 have 2 Lu at 2.80 to 2.83 Å and 3 La at 3.11 to 3.36 Å.", "Formation energy: −2.310 eV per atom, from double hcp La (space group P6_3/mmc), hcp Lu (space group P6_3/mmc, ferromagnetic in r²SCAN+rVV10, unlike the real metal; the moments lower it by about 25 meV per atom) and trigonal Se (space group P3_121).", "Magnetism: no moments survive from a start with parallel spins.", "Band gap (r²SCAN+rVV10): 0.68 eV, direct, at Γ."]}, "run_times": {"this_calculation": ["The learned potential PET-MAD, first guess at the structure, which DFT may not use (40 atoms): 10 s on 4 vCPUs (AMD EPYC).", "r²SCAN+rVV10 single point, 3 runs (40 atoms): from 24 s (8 k-points, spin-polarised) to 31 s (48 k-points) on 16 vCPUs (AMD EPYC), summing to 80 s.", "r²SCAN+rVV10 relaxation (40 atoms, 16 k-points, 6 steps): 38 s on 16 vCPUs (AMD EPYC).", "r²SCAN+rVV10 single point with band energies, 2 runs (40 atoms, 24 k-points): 24 s (bands at 5 k-points) and 71 s (bands at 68 k-points) on 16 vCPUs (AMD EPYC).", "Together these used 57 vCPU-minutes."]}}